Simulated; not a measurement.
{"formula": "NbRhZn2", "space_group": "F-43m", "property": "orbital make-up of the electronic states", "method": {"name": "r²SCAN, with Löwdin's projections of the states", "program": "our DFT code", "known_error": "In our tests on 61 crystals, our DFT code and VASP agreed within 0.05 eV on a centre and 1 point on a share nine times in ten, but another choice of orbitals often changes a share by 10 to 60% of itself, and typically moves a centre by 0.1 eV, or by 0.3 for an early metal's d and 0.7 for a metal's p."}, "notes": ["Our DFT code projects the states on free atoms' orbitals, made orthogonal by Löwdin's method, and our own script averages over energy, so counts and shares are approximate.", "A shell's centre is the mean energy of the middle 80% of its filled states, over all its element's atoms, and its marks are the means around their 10% and 90% points. Its count includes its share of the bonds, so a formally empty shell has one too.", "In our tests against measurement (in arXiv:1505.05245 and arXiv:2007.11150), r²SCAN put the d states of Zn and Cd 1.6 to 3.2 eV too high.", "Energies are from the Fermi level, and states are counted down to −12 eV, or −17 for Nb 4d and Zn 3d. A shell may have gaps between its marks, so its centre is a mean and needn't be a level. Weight in a distant band can pull a mark far out, and the centre too.", "Densities of states are of both spins, and are converged to about 5%, except beside narrow peaks and in dips. Those at the Fermi level are averaged over about 0.1 eV, so beside a steep edge they take in its tail.", "The rest of the states lies in shells that aren't named, such as most elements' outer s, or in no orbital, as between the atoms. Most metals' empty p shells aren't projected on, so their neighbours' counts and shares take in part of that weight."], "caution": "The crystal's structure or ground state is in some doubt; see the notes after the results.", "structure": {"cell": {"a": 6.167}, "sites": [["Nb", "4a", 0, 0, 0], ["Rh", "4c", 0.25, 0.25, 0.25], ["Zn", "4b", 0.5, 0.5, 0.5], ["Zn", "4d", 0.75, 0.75, 0.75]], "relaxed_in": "r²SCAN", "starting_structure": "a calculated one from the Open Quantum Materials Database"}, "values": {"filled_shells": {"Nb 4d": {"electrons_per_atom": 4.8, "centre_eV": -2.29, "lower_mark_eV": -5.9, "upper_mark_eV": -0.4}, "Rh 4d": {"electrons_per_atom": 8.4, "centre_eV": -2.82, "lower_mark_eV": -4.7, "upper_mark_eV": -1.3}, "Zn 3d": {"electrons_per_atom": 9.9, "centre_eV": -7.35, "lower_mark_eV": -7.8, "upper_mark_eV": -6.7}}, "states_at_the_fermi_level_per_eV_per_atom": 0.067, "mean_states_per_eV_per_atom_in_ranges_from_the_fermi_level": {"−1.5 to 0 eV": 0.66, "−0.3 to 0 eV": 0.35, "0 to 0.3 eV": 0.055, "0 to 1.5 eV": 0.44}, "shares_at_the_fermi_level_percent": {"Nb 4d": 53, "Rh 4d": 35, "Zn 3d": 1, "the rest": 10}, "states_at_the_fermi_level_per_eV_per_atom_of_its_element": {"Nb 4d": 0.14, "Rh 4d": 0.094, "Zn 3d": 0.002}}, "ground_state": {"method": "r²SCAN", "program": "our DFT code", "energy_above_hull_meV_per_atom": 85, "magnetic_order": "none"}, "notes_on_the_results": {"notes": ["Within 1.5 eV of the Fermi level the density of states, per eV and atom and averaged over about 0.1 eV, is highest (1.42) at the upper end of that range. Within 1.5 eV of the Fermi level it is lowest (0.046) at +0.10 eV.", "The remaining notes are on the crystal's structure and ground state.", "The ground state's bands, in r²SCAN, touch or overlap only slightly, and that functional can close a real gap."]}, "run_times": {"this_property": ["Our DFT code, r²SCAN single point with density of states (4 atoms, 10×10×10 k-mesh, 18×18×18 k-mesh for the density of states): 20 s on 4 vCPUs (Intel Xeon)."]}}